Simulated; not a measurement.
{"material": "monolayer ZrS₂ on Pd(110)", "family": "contacts to monolayer semiconductors", "design": {"channel": "ZrS2", "contact": "Pd", "face": "(110)"}, "system": "monolayer ZrS₂ on Pd(110)", "channel": "ZrS₂", "contact": "Pd", "contact_structure": "fcc", "contact_face": "(110)", "method": "One unstrained sheet on a slab of the contact, relaxed in r²SCAN+rVV10 by our DFT code, with 0.1 eV of Gaussian smearing, from a structure that the learned potential PET-MAD had chosen and relaxed. The free sheet's HSE06 band edges, with spin–orbit shifts from r²SCAN in VASP, are placed by the electrostatic potential at the sheet's innermost atoms. The values are the cells' weighted mean.", "check_against_measurements": {"summary": "Against published spectra of 18 monolayers on clean conductors (such as those of Bruix et al.), hole barriers were 0.20 eV off (root mean square, and 0.64 at worst), and the change from one channel to another 0.13 eV off, while three monolayer transistors' electron barriers (Xing et al. and Liu et al.) were 0.16 to 0.63 eV under the calculated ones. The change from one contact to another is much less sure: in those spectra it was 0.23 eV off, no better than predicting no change (0.20), and in devices, mostly of thicker flakes that were calculated as one sheet, it was 0.34 eV off against 0.42, a gain that rests on one laboratory's series, with only 5 of 14 large calculated changes measured at half their size or more. One more measured contact gave no result, as its relaxation didn't settle. A later comparison, with one spectrum each of MoSSe, WSSe, PtTe₂, phosphorene, arsenene and PbI₂ (such as that of Sakano et al.), was worse: their hole barriers were 0.38 eV off (0.73 for phosphorene), and a change of channel 0.41 eV, against 0.73 for predicting none. Beyond those, only the dichalcogenides of Mo and W, PtSe₂, InSe and GaSe were compared. The other properties, the metallic compounds and most of the other contacts weren't.", "properties": {"electron barrier": {"bar": "missed, with an error of 0.23 eV in a change of contact in spectra, against 0.20 for predicting no change, though it met the bar in devices and, over all the spectra, for a change of channel", "least_change_taken_as_resolved": "0.45 eV"}, "hole barrier": {"bar": "missed, with an error of 0.23 eV in a change of contact in spectra, against 0.20 for predicting no change, though it met the bar in devices and, over all the spectra, for a change of channel", "least_change_taken_as_resolved": "0.45 eV"}}, "failed": {"a barrier's change between two contacts, against spectra": "an error in a change of 0.23 eV, against a bar of 0.40 and 0.20 for predicting no change, though it beat that against devices"}}, "limits": "This is an ideal, clean and static contact to an undoped sheet, unlike a metal that is evaporated straight onto one. The free sheet's edges are moved rigidly, which leaves out the contact's screening of the gap and the mixing of their states. Barriers read from transistors can be far lower. Only pure Fe, Co and Ni have spin, and no charge density wave is looked for, though a contact's free top layer can relax into one. The sheet can shift one thin slab's work function by up to about 0.3 eV.", "caution": "Some of these results are doubtful; see the notes after them.", "definitions": "The electron barrier is the sheet's conduction edge less the Fermi level, and the hole barrier the Fermi level less its valence edge. The spacing is between the two facing planes of atoms. The work of separation parts the two without letting either relax.", "free_sheet": {"structure": "1T", "lattice_A": [3.678, 3.678], "ionisation_energy_eV": 7.059, "electron_affinity_eV": 5.073}, "values": {"electron_barrier_eV": 0.606, "hole_barrier_eV": 1.38, "work_function_of_slab_underside_eV": 4.855, "vacuum_level_change_on_adding_sheet_eV": 0.545, "rigid_work_of_separation_J_per_m2": 1.766, "spacing_between_outer_planes_A": 1.785}, "cells": [{"contact_thickness": "6 planes", "contact_strains": [0.0284, -0.0414], "area_A2": 105.44, "weight": 0.5, "values": {"electron_barrier_eV": 0.611, "hole_barrier_eV": 1.376, "work_function_of_slab_underside_eV": 4.823, "vacuum_level_change_on_adding_sheet_eV": 0.589, "rigid_work_of_separation_J_per_m2": 1.8, "spacing_between_outer_planes_A": 1.793}, "largest_force_eV_per_A": 0.037, "structure_from_learned_potential": {"cell_A": [[-1.839, 9.556, 0.0], [-11.034, 0.0, 0.0], [0.0, 0.0, 25.871]], "symbols": ["Zr", "S", "S", "Zr", "S", "S", "Zr", "S", "S", "Zr", "S", "S", "Zr", "S", "S", "Zr", "S", "S", "Zr", "S", "S", "Zr", "S", "S", "Zr", "S", "S", "Pd", "Pd", "Pd", "Pd", "Pd", "Pd", "Pd", "Pd", "Pd", "Pd", "Pd", "Pd", "Pd", "Pd", "Pd", "Pd", "Pd", "Pd", "Pd", "Pd", "Pd", "Pd", "Pd", "Pd", "Pd", "Pd", "Pd", "Pd", "Pd", "Pd", "Pd", "Pd", "Pd", "Pd", "Pd", "Pd", "Pd", "Pd", "Pd", "Pd", "Pd", "Pd", "Pd", "Pd", "Pd", "Pd", "Pd", "Pd", "Pd", "Pd", "Pd", "Pd", "Pd", "Pd", "Pd", "Pd", "Pd", "Pd", "Pd", "Pd"], "positions_A": [[-9.213, 7.216, 16.799], [-9.266, 9.293, 18.274], [-7.073, 8.095, 15.724], [-11.034, 10.399, 16.746], [-11.104, 12.44, 18.27], [-9.067, 11.456, 15.445], [-12.89, 13.579, 16.752], [-12.712, 15.584, 18.392], [-10.936, 14.575, 15.396], [-5.51, 7.141, 17.556], [-5.609, 9.401, 18.701], [-3.766, 8.187, 15.976], [-7.361, 10.329, 16.947], [-7.474, 12.385, 18.564], [-5.391, 11.475, 15.794], [-9.183, 13.559, 17.055], [-9.399, 15.626, 18.54], [-7.206, 14.663, 15.911], [-1.829, 7.187, 17.398], [-1.668, 9.408, 18.567], [-0.267, 8.126, 15.527], [-3.671, 10.349, 17.346], [-3.488, 12.552, 18.586], [-2.059, 11.357, 15.496], [-5.509, 13.48, 17.396], [-5.465, 15.63, 18.871], [-3.919, 14.738, 15.79], [-9.161, 1.896, 14.022], [-4.648, 0.983, 13.94], [-7.411, 3.951, 14.06], [-10.117, 6.674, 14.024], [0.112, -0.099, 13.989], [-2.778, 2.87, 13.816], [-5.5, 5.77, 13.763], [-8.309, 8.625, 13.898], [-0.871, 4.699, 13.911], [-3.666, 7.665, 13.768], [-10.543, 9.059, 12.478], [-6.002, 8.154, 12.474], [-6.923, 1.46, 12.503], [-9.664, 4.3, 12.484], [-12.378, 7.154, 12.49], [-2.288, 0.481, 12.52], [-5.102, 3.358, 12.513], [-7.842, 6.222, 12.484], [-0.414, 2.335, 12.517], [-3.191, 5.243, 12.47], [-10.115, 6.689, 11.117], [-5.517, 5.734, 11.117], [-8.276, 8.6, 11.117], [-9.195, 1.911, 11.117], [-11.954, 4.778, 11.117], [-3.678, 7.645, 11.117], [-4.598, 0.956, 11.117], [-7.356, 3.822, 11.117], [0.0, 0.0, 11.117], [-2.759, 2.867, 11.117], [-9.655, 4.3, 9.714], [-5.057, 3.345, 9.714], [-7.816, 6.211, 9.714], [-10.575, 9.078, 9.714], [-0.46, 2.389, 9.714], [-3.218, 5.256, 9.714], [-5.977, 8.123, 9.714], [-6.896, 1.433, 9.714], [-1.379, 7.167, 9.714], [-2.299, 0.478, 9.714], [-9.195, 1.911, 8.282], [-4.598, 0.956, 8.282], [-7.356, 3.822, 8.282], [-10.115, 6.689, 8.282], [-11.034, 0.0, 8.282], [-2.759, 2.867, 8.282], [-5.517, 5.734, 8.282], [-8.276, 8.6, 8.282], [-0.92, 4.778, 8.282], [-3.678, 7.645, 8.282], [-10.575, 9.078, 7.0], [-5.977, 8.123, 7.0], [-6.896, 1.433, 7.0], [-9.655, 4.3, 7.0], [-12.414, 7.167, 7.0], [-2.299, 0.478, 7.0], [-5.057, 3.345, 7.0], [-7.816, 6.211, 7.0], [-11.494, 2.389, 7.0], [-3.218, 5.256, 7.0]]}, "structure_after_dft": {"cell_A": [[-1.839, 9.556, 0.0], [-11.034, 0.0, 0.0], [0.0, 0.0, 25.871]], "symbols": ["Zr", "S", "S", "Zr", "S", "S", "Zr", "S", "S", "Zr", "S", "S", "Zr", "S", "S", "Zr", "S", "S", "Zr", "S", "S", "Zr", "S", "S", "Zr", "S", "S", "Pd", "Pd", "Pd", "Pd", "Pd", "Pd", "Pd", "Pd", "Pd", "Pd", "Pd", "Pd", "Pd", "Pd", "Pd", "Pd", "Pd", "Pd", "Pd", "Pd", "Pd", "Pd", "Pd", "Pd", "Pd", "Pd", "Pd", "Pd", "Pd", "Pd", "Pd", "Pd", "Pd", "Pd", "Pd", "Pd", "Pd", "Pd", "Pd", "Pd", "Pd", "Pd", "Pd", "Pd", "Pd", "Pd", "Pd", "Pd", "Pd", "Pd", "Pd", "Pd", "Pd", "Pd", "Pd", "Pd", "Pd", "Pd", "Pd", "Pd"], "positions_A": [[-9.2, 7.2, 16.813], [-9.235, 9.294, 18.235], [-7.074, 8.049, 15.695], [-11.016, 10.363, 16.698], [-11.051, 12.384, 18.304], [-9.092, 11.492, 15.414], [-12.854, 13.55, 16.888], [-12.695, 15.586, 18.452], [-10.971, 14.559, 15.448], [-5.518, 7.119, 17.498], [-5.607, 9.377, 18.633], [-3.706, 8.134, 15.964], [-7.368, 10.309, 16.851], [-7.45, 12.342, 18.519], [-5.348, 11.444, 15.747], [-9.169, 13.533, 17.068], [-9.367, 15.601, 18.537], [-7.195, 14.632, 15.882], [-1.823, 7.138, 17.438], [-1.639, 9.387, 18.527], [-0.272, 8.066, 15.558], [-3.655, 10.305, 17.328], [-3.512, 12.494, 18.604], [-2.034, 11.378, 15.499], [-5.501, 13.442, 17.366], [-5.485, 15.588, 18.839], [-3.836, 14.688, 15.819], [-9.158, 1.891, 13.956], [-4.608, 0.931, 13.897], [-7.406, 3.946, 13.988], [-10.114, 6.666, 13.98], [0.094, -0.071, 13.965], [-2.81, 2.893, 13.767], [-5.488, 5.769, 13.739], [-8.304, 8.617, 13.891], [-0.929, 4.735, 13.845], [-3.672, 7.68, 13.741], [-10.543, 9.066, 12.476], [-6.002, 8.146, 12.462], [-6.904, 1.443, 12.506], [-9.667, 4.297, 12.476], [-12.385, 7.169, 12.484], [-2.278, 0.486, 12.492], [-5.109, 3.359, 12.491], [-7.84, 6.221, 12.475], [-0.424, 2.353, 12.519], [-3.202, 5.257, 12.454], [-10.115, 6.689, 11.099], [-5.517, 5.734, 11.099], [-8.276, 8.6, 11.099], [-9.195, 1.911, 11.099], [-11.954, 4.778, 11.099], [-3.678, 7.645, 11.099], [-4.598, 0.956, 11.099], [-7.356, 3.822, 11.099], [0.0, 0.0, 11.099], [-2.759, 2.867, 11.099], [-9.655, 4.3, 9.73], [-5.057, 3.345, 9.73], [-7.816, 6.211, 9.73], [-10.575, 9.078, 9.73], [-0.46, 2.389, 9.73], [-3.218, 5.256, 9.73], [-5.977, 8.123, 9.73], [-6.896, 1.433, 9.73], [-1.379, 7.167, 9.73], [-2.299, 0.478, 9.73], [-9.195, 1.911, 8.3], [-4.598, 0.956, 8.3], [-7.356, 3.822, 8.3], [-10.115, 6.689, 8.3], [-11.034, 0.0, 8.3], [-2.759, 2.867, 8.3], [-5.517, 5.734, 8.3], [-8.276, 8.6, 8.3], [-0.92, 4.778, 8.3], [-3.678, 7.645, 8.3], [-10.575, 9.078, 7.043], [-5.977, 8.123, 7.043], [-6.896, 1.433, 7.043], [-9.655, 4.3, 7.043], [-12.414, 7.167, 7.043], [-2.299, 0.478, 7.043], [-5.057, 3.345, 7.043], [-7.816, 6.211, 7.043], [-11.494, 2.389, 7.043], [-3.218, 5.256, 7.043]]}}, {"contact_thickness": "7 planes", "contact_strains": [0.0284, -0.0414], "area_A2": 105.44, "weight": 0.5, "values": {"electron_barrier_eV": 0.601, "hole_barrier_eV": 1.385, "work_function_of_slab_underside_eV": 4.888, "vacuum_level_change_on_adding_sheet_eV": 0.502, "rigid_work_of_separation_J_per_m2": 1.732, "spacing_between_outer_planes_A": 1.778}, "largest_force_eV_per_A": 0.025, "structure_from_learned_potential": {"cell_A": [[-1.839, 9.556, 0.0], [-11.034, 0.0, 0.0], [0.0, 0.0, 27.271]], "symbols": ["Zr", "S", "S", "Zr", "S", "S", "Zr", "S", "S", "Zr", "S", "S", "Zr", "S", "S", "Zr", "S", "S", "Zr", "S", "S", "Zr", "S", "S", "Zr", "S", "S", "Pd", "Pd", "Pd", "Pd", "Pd", "Pd", "Pd", "Pd", "Pd", "Pd", "Pd", "Pd", "Pd", "Pd", "Pd", "Pd", "Pd", "Pd", "Pd", "Pd", "Pd", "Pd", "Pd", "Pd", "Pd", "Pd", "Pd", "Pd", "Pd", "Pd", "Pd", "Pd", "Pd", "Pd", "Pd", "Pd", "Pd", "Pd", "Pd", "Pd", "Pd", "Pd", "Pd", "Pd", "Pd", "Pd", "Pd", "Pd", "Pd", "Pd", "Pd", "Pd", "Pd", "Pd", "Pd", "Pd", "Pd", "Pd", "Pd", "Pd", "Pd", "Pd", "Pd", "Pd", "Pd", "Pd", "Pd", "Pd", "Pd", "Pd"], "positions_A": [[-12.859, 5.813, 18.796], [-12.823, 7.963, 20.271], [-11.261, 7.074, 17.2], [-14.698, 9.032, 18.943], [-14.807, 11.294, 20.079], [-12.945, 10.076, 17.374], [-16.546, 12.216, 18.296], [-16.665, 14.261, 19.941], [-14.562, 13.371, 17.183], [-9.203, 5.914, 18.175], [-9.024, 7.926, 19.808], [-7.267, 6.913, 16.799], [-11.018, 9.075, 18.81], [-10.852, 11.303, 19.966], [-9.462, 10.017, 16.931], [-12.856, 12.237, 18.742], [-12.682, 14.438, 19.995], [-11.245, 13.26, 16.899], [-5.498, 5.898, 18.45], [-5.709, 7.961, 19.936], [-3.517, 6.989, 17.302], [-7.37, 9.108, 18.203], [-7.406, 11.195, 19.655], [-5.228, 9.964, 17.105], [-9.187, 12.292, 18.138], [-9.251, 14.328, 19.675], [-7.234, 13.359, 16.828], [-9.085, 1.809, 15.385], [-4.638, 0.989, 15.304], [-7.329, 3.809, 15.41], [-10.064, 6.608, 15.31], [0.016, 0.013, 15.159], [-2.805, 2.894, 15.328], [-5.576, 5.864, 15.452], [-8.273, 8.579, 15.421], [-0.936, 4.784, 15.204], [-3.667, 7.689, 15.163], [-10.536, 9.061, 13.893], [-6.005, 8.136, 13.886], [-6.865, 1.412, 13.881], [-9.608, 4.246, 13.917], [-12.386, 7.154, 13.875], [-2.325, 0.511, 13.879], [-5.084, 3.371, 13.908], [-7.827, 6.212, 13.884], [-0.446, 2.39, 13.924], [-3.266, 5.273, 13.917], [-10.115, 6.689, 12.502], [-5.517, 5.734, 12.502], [-8.276, 8.6, 12.502], [-9.195, 1.911, 12.502], [-11.954, 4.778, 12.502], [-3.678, 7.645, 12.502], [-4.598, 0.956, 12.502], [-7.356, 3.822, 12.502], [0.0, 0.0, 12.502], [-2.759, 2.867, 12.502], [-9.655, 4.3, 11.113], [-5.057, 3.345, 11.113], [-7.816, 6.211, 11.113], [-10.575, 9.078, 11.113], [-0.46, 2.389, 11.113], [-3.218, 5.256, 11.113], [-5.977, 8.123, 11.113], [-6.896, 1.433, 11.113], [-1.379, 7.167, 11.113], [-2.299, 0.478, 11.113], [-9.195, 1.911, 9.719], [-4.598, 0.956, 9.719], [-7.356, 3.822, 9.719], [-10.115, 6.689, 9.719], [-11.034, 0.0, 9.719], [-2.759, 2.867, 9.719], [-5.517, 5.734, 9.719], [-8.276, 8.6, 9.719], [-0.92, 4.778, 9.719], [-3.678, 7.645, 9.719], [-10.575, 9.078, 8.291], [-5.977, 8.123, 8.291], [-6.896, 1.433, 8.291], [-9.655, 4.3, 8.291], [-12.414, 7.167, 8.291], [-2.299, 0.478, 8.291], [-5.057, 3.345, 8.291], [-7.816, 6.211, 8.291], [-11.494, 2.389, 8.291], [-3.218, 5.256, 8.291], [-10.115, 6.689, 7.0], [-5.517, 5.734, 7.0], [-8.276, 8.6, 7.0], [-9.195, 1.911, 7.0], [-0.92, 4.778, 7.0], [-3.678, 7.645, 7.0], [-4.598, 0.956, 7.0], [-7.356, 3.822, 7.0], [0.0, 0.0, 7.0], [-2.759, 2.867, 7.0]]}, "structure_after_dft": {"cell_A": [[-1.839, 9.556, 0.0], [-11.034, 0.0, 0.0], [0.0, 0.0, 27.271]], "symbols": ["Zr", "S", "S", "Zr", "S", "S", "Zr", "S", "S", "Zr", "S", "S", "Zr", "S", "S", "Zr", "S", "S", "Zr", "S", "S", "Zr", "S", "S", "Zr", "S", "S", "Pd", "Pd", "Pd", "Pd", "Pd", "Pd", "Pd", "Pd", "Pd", "Pd", "Pd", "Pd", "Pd", "Pd", "Pd", "Pd", "Pd", "Pd", "Pd", "Pd", "Pd", "Pd", "Pd", "Pd", "Pd", "Pd", "Pd", "Pd", "Pd", "Pd", "Pd", "Pd", "Pd", "Pd", "Pd", "Pd", "Pd", "Pd", "Pd", "Pd", "Pd", "Pd", "Pd", "Pd", "Pd", "Pd", "Pd", "Pd", "Pd", "Pd", "Pd", "Pd", "Pd", "Pd", "Pd", "Pd", "Pd", "Pd", "Pd", "Pd", "Pd", "Pd", "Pd", "Pd", "Pd", "Pd", "Pd", "Pd", "Pd", "Pd"], "positions_A": [[-12.846, 5.784, 18.76], [-12.838, 7.926, 20.234], [-11.191, 7.03, 17.213], [-14.704, 9.017, 18.89], [-14.802, 11.276, 20.016], [-12.895, 10.028, 17.357], [-16.555, 12.2, 18.222], [-16.64, 14.228, 19.902], [-14.531, 13.341, 17.132], [-9.165, 5.89, 18.271], [-9.009, 7.921, 19.841], [-7.286, 6.902, 16.832], [-11.01, 9.032, 18.833], [-10.827, 11.285, 19.914], [-9.466, 9.958, 16.95], [-12.841, 12.2, 18.715], [-12.7, 14.389, 19.992], [-11.227, 13.277, 16.884], [-5.479, 5.873, 18.466], [-5.685, 7.941, 19.928], [-3.509, 6.969, 17.273], [-7.35, 9.1, 18.207], [-7.39, 11.195, 19.618], [-5.222, 9.934, 17.08], [-9.17, 12.259, 18.077], [-9.207, 14.278, 19.688], [-7.248, 13.393, 16.794], [-9.09, 1.826, 15.384], [-4.639, 0.98, 15.307], [-7.32, 3.81, 15.354], [-10.116, 6.649, 15.241], [0.009, 0.034, 15.134], [-2.769, 2.842, 15.293], [-5.563, 5.866, 15.395], [-8.272, 8.577, 15.384], [-0.969, 4.813, 15.166], [-3.651, 7.688, 15.138], [-10.545, 9.08, 13.873], [-6.001, 8.135, 13.866], [-6.863, 1.42, 13.867], [-9.62, 4.262, 13.907], [-12.399, 7.17, 13.844], [-2.324, 0.503, 13.855], [-5.065, 3.354, 13.892], [-7.826, 6.209, 13.864], [-0.436, 2.396, 13.882], [-3.271, 5.271, 13.881], [-10.115, 6.689, 12.495], [-5.517, 5.734, 12.495], [-8.276, 8.6, 12.495], [-9.195, 1.911, 12.495], [-11.954, 4.778, 12.495], [-3.678, 7.645, 12.495], [-4.598, 0.956, 12.495], [-7.356, 3.822, 12.495], [0.0, 0.0, 12.495], [-2.759, 2.867, 12.495], [-9.655, 4.3, 11.111], [-5.057, 3.345, 11.111], [-7.816, 6.211, 11.111], [-10.575, 9.078, 11.111], [-0.46, 2.389, 11.111], [-3.218, 5.256, 11.111], [-5.977, 8.123, 11.111], [-6.896, 1.433, 11.111], [-1.379, 7.167, 11.111], [-2.299, 0.478, 11.111], [-9.195, 1.911, 9.736], [-4.598, 0.956, 9.736], [-7.356, 3.822, 9.736], [-10.115, 6.689, 9.736], [-11.034, 0.0, 9.736], [-2.759, 2.867, 9.736], [-5.517, 5.734, 9.736], [-8.276, 8.6, 9.736], [-0.92, 4.778, 9.736], [-3.678, 7.645, 9.736], [-10.575, 9.078, 8.311], [-5.977, 8.123, 8.311], [-6.896, 1.433, 8.311], [-9.655, 4.3, 8.311], [-12.414, 7.167, 8.311], [-2.299, 0.478, 8.311], [-5.057, 3.345, 8.311], [-7.816, 6.211, 8.311], [-11.494, 2.389, 8.311], [-3.218, 5.256, 8.311], [-10.115, 6.689, 7.049], [-5.517, 5.734, 7.049], [-8.276, 8.6, 7.049], [-9.195, 1.911, 7.049], [-0.92, 4.778, 7.049], [-3.678, 7.645, 7.049], [-4.598, 0.956, 7.049], [-7.356, 3.822, 7.049], [0.0, 0.0, 7.049], [-2.759, 2.867, 7.049]]}}], "notes_on_the_results": {"notes": ["in the first cell, the atoms of the sheet's lowest plane lie from 1.54 to 2.09 Å over the contact's top plane, and the barriers are means over places that differ by up to 0.11 eV", "in the second cell, the atoms of the sheet's lowest plane lie from 1.51 to 2.08 Å over the contact's top plane, and the barriers are means over places that differ by up to 0.10 eV", "the sheet is chemically bound, by over 1 J/m², so mixed states may lie in its gap, and the barriers only say where the free sheet's edges would lie"]}, "run_times": ["starting structure from the learned potential PET-MAD, 2 runs (87 to 97 atoms): 55 to 103 s each on 16 vCPUs (AMD EPYC, Intel Xeon).", "r²SCAN+rVV10 relaxation in our DFT code (87 atoms): 449 s on 16 vCPUs (AMD EPYC).", "r²SCAN+rVV10 single point in our DFT code, 2 runs (87 to 97 atoms): 181 to 196 s each on 60 vCPUs (AMD EPYC).", "r²SCAN+rVV10 single points on the whole and its two parts in our DFT code (87 atoms): 398 s on 16 vCPUs (AMD EPYC).", "r²SCAN+rVV10 relaxation in our DFT code (97 atoms): 684 s on 60 vCPUs (Intel Xeon).", "r²SCAN+rVV10 single points on the whole and its two parts in our DFT code (97 atoms): 130 s on 60 vCPUs (AMD EPYC)."]}